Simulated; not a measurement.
{"formula": "LiCoO2", "space_group": "R-3m", "property": "the optical frequencies, with the atoms that move in each", "method": {"name": "lattice dynamics at Γ, starting from the crystal as relaxed in revPBE", "program": "our DFT code", "run_in": "revPBE", "as_run": ["Our DFT code calculated the vibrations at Γ by perturbation theory in revPBE, for the relaxed crystal."], "in_general": "The harmonic frequencies at the zone centre of the primitive cell are calculated in the ground state's own method and magnetic order, for a metal or an insulator. They leave out the longitudinal shift, anharmonicity and the rest of the zone, so they can't show that a crystal is stable. Against 15 or more crystals' measurements, r²SCAN's and HSE06's highest frequency was typically 2 or 3% off, more if soft. Our DFT code gives the force constants, or VASP the forces on displaced atoms, from which our own scripts take them. The scripts impose the crystal's symmetry and the acoustic sum rule, and find the modes."}, "notes": ["Our DFT code calculated the vibrations at Γ by perturbation theory in revPBE, for the relaxed crystal."], "structure": {"cell": {"a": 2.869, "c": 14.194}, "sites": [["Li", "3a", 0, 0, 0], ["Co", "3b", 0, 0, 0.5], ["O", "6c", 0, 0, 0.2386]], "relaxed_in": "revPBE", "starting_structure": "a measured one from the Crystallography Open Database"}, "values": {"lowest_optical_vibration_at_Γ_in_cm⁻¹": 207, "highest_vibration_at_Γ_without_the_longitudinal_shift_in_cm⁻¹": 559}, "notes_on_the_results": {"notes": ["Optical vibrations at Γ in cm⁻¹, each with the element that has the largest share of its kinetic energy: 207 (×2, 93% Li), 344 (84% Li), 433 (×2, 100% O), 492 (×2, 65% O), 515 (51% O), 559 (100% O). In a polar crystal these are the transverse frequencies.", "Each element's frequency in cm⁻¹, if one of its atoms moved in every primitive cell, all in step, with the other atoms held, as a root mean square over sites and directions: Li 260, Co 304 and O 440. That leaves out the forces between an atom and its own copies, the nearest 2.9 Å away, so an atom that moved alone could be far faster. The root mean square of all the frequencies at Γ, with the three acoustic ones as zero, is 370 cm⁻¹."]}, "run_times": {"this_calculation": ["Our DFT code, revPBE DFPT Γ-point phonons with their ground state (4 atoms, 864 k-points): 13 s on 4 vCPUs (Intel Xeon)."]}}